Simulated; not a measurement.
{"formula": "BaSrGeSe4", "space_group": "P2_1/m", "property": "band gap under pressure", "method": {"name": "r²SCAN+rVV10, from cells of slightly less and more volume with the shape and atoms relaxed, at 0 K", "program": "dft", "known_error": "In our tests of r²SCAN on nine mostly stiff crystals without moments, the gap's dE/d ln V was on average 1.0 eV from the measured one and its dE/dP 7 meV per GPa, though a soft crystal's error per GPa can be many times that."}, "notes": ["The remaining notes are on the crystal's structure and ground state.", "The gap in r²SCAN+rVV10 is typically 20 to 30% too narrow, by our tests."], "caution": "Some of these results are doubtful; see the notes after them.", "values": {"gap_slope_with_pressure_meV_per_GPa": -47.2, "gap_slope_with_log_volume_eV": 1.61, "least_direct_gap_slope_with_log_volume_eV": 0.82, "hydrostatic_bulk_modulus_GPa": 34.0}, "structure": {"cell": {"a": 7.034, "b": 7.031, "c": 8.797, "beta": 108.08}, "sites": [["Ba", "2e", 0.235, 0.25, 0.4325], ["Sr", "2e", 0.2676, 0.25, 0.9435], ["Ge", "2e", 0.7165, 0.25, 0.8067], ["Se", "2e", 0.903, 0.25, 0.0779], ["Se", "2e", 0.9062, 0.25, 0.6276], ["Se", "4f", 0.496, 0.5088, 0.7519]], "relaxed_in": "r²SCAN+rVV10", "starting_structure": "a calculated one from the Alexandria database"}, "ground_state": {"method": "r²SCAN+rVV10", "program": "dft", "energy_above_hull_meV_per_atom": 0, "band_gap_eV": 1.94, "magnetic_order": "none"}, "notes_on_the_results": {"notes": ["With 2% less and more volume (steps of 0.02 in ln V), and the shape and atoms relaxed, the pressure changes by +0.72 and −0.65 GPa, which is a bulk modulus of 34.0 GPa. Each 1% of volume changes a by 0.37%, b by 0.36% and c by 0.25%, and the angles too.", "The r²SCAN+rVV10 gap changes by −35 meV when squeezed and by +29 meV when stretched, so dE/d ln V is 1.61 eV and dE/dP is −47.2 meV per GPa.", "The least direct gap changes by −20 meV when squeezed and by +13 meV when stretched, so its dE/d ln V is 0.82 eV and its dE/dP is −24.2 meV per GPa.", "A slope of under 1 eV in the volume is within the method's error, so even its sign is unsure."]}, "run_times": {"this_property": ["r²SCAN+rVV10 relaxation in a fixed cell, 9 runs (14 atoms, 96 k-points): from 14 s (1 step) to 29 s (5 steps) on 16 vCPUs (AMD EPYC), summing to 3.2 min.", "r²SCAN+rVV10 single point with band energies, 3 runs (14 atoms, 24 k-points): from 8 s (bands at 36 k-points) to 15 s (bands at 56 k-points) on 16 vCPUs (AMD EPYC), summing to 31 s.", "Together these used 60 vCPU-minutes."]}}